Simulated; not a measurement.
{"formula": "Zr2Te", "space_group": "C2/m", "property": "band gap", "method": {"name": "HSE06, without phonons or spin–orbit coupling", "program": "dft", "known_error": "In our tests HSE06 closed several narrow gaps, of up to 0.3 eV, and an optical one of 0.75 eV. A zero can also be false where the real crystal has a lower symmetry."}, "notes": ["The calculation keeps the crystal's symmetry, so it could miss a gap that needs orbitals or charges to order, or atoms to pair."], "caution": "The crystal's structure or ground state is in some doubt; see the notes after the results.", "values": {"band_gap_eV": 0.0, "band_gap_with_spin_orbit_eV": null}, "structure": {"cell": {"a": 15.36, "b": 3.83, "c": 10.133, "beta": 90.16}, "sites": [["Zr", "4i", 0.0798, 0, 0.4092], ["Zr", "4i", 0.2122, 0, 0.1245], ["Zr", "4i", 0.2652, 0, 0.6146], ["Zr", "4i", 0.4021, 0, 0.3555], ["Te", "4i", 0.1444, 0, 0.8564], ["Te", "4i", 0.4268, 0, 0.8114]], "relaxed_in": "r²SCAN+rVV10", "starting_structure": "a calculated one from the Alexandria database"}, "ground_state": {"method": "r²SCAN+rVV10", "program": "dft", "energy_above_hull_meV_per_atom": 48, "band_gap_eV": 0.0, "band_gap_with_spin_orbit_eV": 0.0, "magnetic_order": "none"}, "notes_on_the_results": {"notes": ["HSE06 with spin–orbit coupling wasn't run, since so plain a metal would have no gap with it either.", "The remaining notes are on the crystal's structure and ground state.", "The crystal lies 48 meV per atom above another structure of this formula, one built by analogy with a form of Zr₂Se, in space group Pnnm.", "Another structure of this formula, one from the Materials Project in space group Pnma, lies 46 meV per atom below the crystal."]}, "run_times": {"this_property": ["HSE06 single point with band energies (12 atoms, 60 k-points, bands at 11 k-points): 50 s on 16 vCPUs (AMD EPYC)."]}}